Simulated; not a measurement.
{"formula": "C17H14N2O", "space_group": "P-1", "property": "electric field gradients and quadrupole couplings", "method": {"name": "r²SCAN+rVV10", "program": "dft", "known_error": "In our tests on 74 crystals, 83 quadrupole couplings of various elements lay typically 10% from the measured ones, and within 25% four times in five, though small ones can be far off."}, "notes": ["The gradients are for atoms at rest. Vzz is the tensor's principal value of largest size. A coupling is the size of eQVzz/h, for the isotope's tabulated quadrupole moment Q (Stone, IAEA, INDC(NDS)-0833, 2021). A site's number counts its element's sites in the structure's order.", "Our tests had no ²H, and no ¹⁴N in a molecule. Where water or a CH₃, NH₃ or NH₄ group turns, a measured coupling is an average, and can be far smaller.", "The remaining notes are on the crystal's structure and ground state.", "In a crystal of molecules, the gap in r²SCAN+rVV10 was typically 35 to 45% narrower than by G₀W₀ in our tests."], "structure": {"cell": {"a": 5.682, "b": 9.704, "c": 11.869, "alpha": 93.99, "beta": 97.51, "gamma": 101.27}, "sites": [["C", "2i", -0.0063, 0.2346, 0.0708], ["C", "2i", 0.037, 0.2378, 0.601], ["C", "2i", 0.0335, 0.207, 0.1844], ["C", "2i", 0.144, 0.1983, -0.0048], ["C", "2i", 0.1582, 0.7203, 0.4539], ["C", "2i", 0.2092, 0.5848, 0.4342], ["C", "2i", 0.2285, 0.3096, 0.6898], ["C", "2i", 0.2232, 0.1425, 0.2235], ["C", "2i", 0.2477, 0.4462, 0.7434], ["C", "2i", 0.265, 0.1122, 0.3464], ["C", "2i", 0.3312, 0.8258, 0.5402], ["C", "2i", 0.3326, 0.133, 0.0335], ["C", "2i", 0.3719, 0.1052, 0.1469], ["C", "2i", 0.3809, 0.5721, 0.1397], ["C", "2i", 0.4087, 0.2339, 0.7244], ["C", "2i", 0.3978, 0.7072, 0.1916], ["C", "2i", 0.4415, 0.504, 0.8275], ["H", "2i", 0.0494, 0.1308, 0.5727], ["H", "2i", 0.0835, 0.7647, 0.7563], ["H", "2i", 0.1553, 0.7156, 0.9583], ["H", "2i", 0.1117, 0.5071, 0.7195], ["H", "2i", 0.1165, 0.2204, 0.9067], ["H", "2i", 0.1, 0.1124, 0.3843], ["H", "2i", 0.2298, 0.5245, 0.0742], ["H", "2i", 0.2605, 0.7674, 0.1669], ["H", "2i", 0.3093, 0.0084, 0.3523], ["H", "2i", 0.3936, 0.1287, 0.6828], ["H", "2i", 0.4496, 0.1045, 0.9746], ["H", "2i", 0.4576, 0.6099, 0.8677], ["H", "2i", 0.4329, 0.3104, 0.4363], ["H", "2i", 0.4798, 0.9449, 0.8229], ["O", "2i", 0.283, 0.9415, 0.5657], ["N", "2i", 0.2568, 0.4743, 0.4227], ["N", "2i", 0.4636, 0.2125, 0.4162]], "relaxed_in": "r²SCAN+rVV10", "starting_structure": "a measured one from the Crystallography Open Database"}, "values": {"sites": {"C1": {"Vzz_1e21_V_per_m2": 2.91, "asymmetry": 0.19}, "C2": {"Vzz_1e21_V_per_m2": 4.39, "asymmetry": 0.2}, "C3": {"Vzz_1e21_V_per_m2": 2.84, "asymmetry": 0.21}, "C4": {"Vzz_1e21_V_per_m2": 2.92, "asymmetry": 0.14}, "C5": {"Vzz_1e21_V_per_m2": -1.45, "asymmetry": 0.65}, "C6": {"Vzz_1e21_V_per_m2": -3.64, "asymmetry": 0.06}, "C7": {"Vzz_1e21_V_per_m2": 2.51, "asymmetry": 0.44}, "C8": {"Vzz_1e21_V_per_m2": 2.81, "asymmetry": 0.35}, "C9": {"Vzz_1e21_V_per_m2": 3.23, "asymmetry": 0.14}, "C10": {"Vzz_1e21_V_per_m2": 3.2, "asymmetry": 0.47}, "C11": {"Vzz_1e21_V_per_m2": 3.0, "asymmetry": 0.26}, "C12": {"Vzz_1e21_V_per_m2": 3.03, "asymmetry": 0.12}, "C13": {"Vzz_1e21_V_per_m2": 2.78, "asymmetry": 0.2}, "C14": {"Vzz_1e21_V_per_m2": 3.42, "asymmetry": 0.13}, "C15": {"Vzz_1e21_V_per_m2": 3.6, "asymmetry": 0.17}, "C16": {"Vzz_1e21_V_per_m2": 2.95, "asymmetry": 0.18}, "C17": {"Vzz_1e21_V_per_m2": 3.21, "asymmetry": 0.03}, "H1": {"Vzz_1e21_V_per_m2": 2.64, "asymmetry": 0.03, "isotope": "2H", "quadrupole_coupling_size_MHz": 0.182, "highest_NQR_line_MHz": 0.138}, "H2": {"Vzz_1e21_V_per_m2": 2.87, "asymmetry": 0.07, "isotope": "2H", "quadrupole_coupling_size_MHz": 0.198, "highest_NQR_line_MHz": 0.152}, "H3": {"Vzz_1e21_V_per_m2": 2.89, "asymmetry": 0.06, "isotope": "2H", "quadrupole_coupling_size_MHz": 0.2, "highest_NQR_line_MHz": 0.153}, "H4": {"Vzz_1e21_V_per_m2": 2.85, "asymmetry": 0.08, "isotope": "2H", "quadrupole_coupling_size_MHz": 0.197, "highest_NQR_line_MHz": 0.152}, "H5": {"Vzz_1e21_V_per_m2": 2.88, "asymmetry": 0.07, "isotope": "2H", "quadrupole_coupling_size_MHz": 0.199, "highest_NQR_line_MHz": 0.153}, "H6": {"Vzz_1e21_V_per_m2": 2.61, "asymmetry": 0.06, "isotope": "2H", "quadrupole_coupling_size_MHz": 0.18, "highest_NQR_line_MHz": 0.138}, "H7": {"Vzz_1e21_V_per_m2": 2.89, "asymmetry": 0.05, "isotope": "2H", "quadrupole_coupling_size_MHz": 0.199, "highest_NQR_line_MHz": 0.152}, "H8": {"Vzz_1e21_V_per_m2": 2.88, "asymmetry": 0.06, "isotope": "2H", "quadrupole_coupling_size_MHz": 0.199, "highest_NQR_line_MHz": 0.152}, "H9": {"Vzz_1e21_V_per_m2": 2.74, "asymmetry": 0.05, "isotope": "2H", "quadrupole_coupling_size_MHz": 0.189, "highest_NQR_line_MHz": 0.144}, "H10": {"Vzz_1e21_V_per_m2": 2.65, "asymmetry": 0.07, "isotope": "2H", "quadrupole_coupling_size_MHz": 0.183, "highest_NQR_line_MHz": 0.141}, "H11": {"Vzz_1e21_V_per_m2": 2.9, "asymmetry": 0.05, "isotope": "2H", "quadrupole_coupling_size_MHz": 0.201, "highest_NQR_line_MHz": 0.153}, "H12": {"Vzz_1e21_V_per_m2": 2.85, "asymmetry": 0.06, "isotope": "2H", "quadrupole_coupling_size_MHz": 0.197, "highest_NQR_line_MHz": 0.151}, "H13": {"Vzz_1e21_V_per_m2": 3.22, "asymmetry": 0.19, "isotope": "2H", "quadrupole_coupling_size_MHz": 0.223, "highest_NQR_line_MHz": 0.178}, "H14": {"Vzz_1e21_V_per_m2": 2.84, "asymmetry": 0.06, "isotope": "2H", "quadrupole_coupling_size_MHz": 0.196, "highest_NQR_line_MHz": 0.15}, "O": {"Vzz_1e21_V_per_m2": -13.3, "asymmetry": 0.48, "isotope": "17O", "quadrupole_coupling_size_MHz": 8.24, "highest_NQR_line_MHz": 2.37}, "N1": {"Vzz_1e21_V_per_m2": -7.57, "asymmetry": 0.15, "Vzz_axis": "towards a neighbouring C", "isotope": "14N", "quadrupole_coupling_size_MHz": 3.74, "highest_NQR_line_MHz": 2.94}, "N2": {"Vzz_1e21_V_per_m2": -7.26, "asymmetry": 0.32, "Vzz_axis": "at 88° to the line to its nearest atom, an H", "isotope": "14N", "quadrupole_coupling_size_MHz": 3.59, "highest_NQR_line_MHz": 2.98}}}, "ground_state": {"method": "r²SCAN+rVV10", "program": "dft", "energy_above_hull_meV_per_atom": 200, "magnetic_order": "none"}, "notes_on_the_results": {"notes": ["By Löwdin's projections, N1's p orbital along the axis of Vzz holds 1.48 electrons, and the two across it 1.12 each on average; N2's p orbital along the axis of Vzz holds 1.59 electrons, and the two across it 1.24 each on average. These counts move charge from anions to cations, so they compare only between sites with like neighbours, and to about 0.03 electron. In our tests such counts followed large changes of a gradient, but not always those of about 10%.", "The remaining notes are on the crystal's structure and ground state.", "Its volume ends 8% smaller than in the measured structure from which it began. The calculation leaves out thermal and zero-point expansion."]}, "run_times": {"this_property": ["r²SCAN+rVV10 single point with electric field gradients (68 atoms, 72 k-points): 29 s on 16 vCPUs (Intel Xeon).", "r²SCAN+rVV10 single point (68 atoms, 72 k-points): 58 s on 16 vCPUs (Intel Xeon).", "Together these used 23 vCPU-minutes."]}}